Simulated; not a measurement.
{"title": "Diffusion of Ir through NbAl₃, by Al vacancies", "series": ["Guests in NbAl₃, on the Al site", "Ir in intermetallic compounds, on a host atom's site"], "method": "Plane-wave PAW DFT in our DFT code, in a neutral periodic cell of the ideal crystal, of fixed size, at 0 K, with no zero-point energy or spin–orbit coupling. The learned potential PET-OMat-S 1.0 proposed starting structures, and gives none of the values. r²SCAN relaxed them with quicker settings: a 2×2×2 k-mesh, a smearing of 0.2 eV, coarser grids, larger cores for a host's late metals, and plane waves that fade out around 390 eV. r²SCAN's energies are single points at those structures, on a 6×6×5 mesh (interpolated from a coarser one) with that cutoff at 570 eV and a search for lower electronic and magnetic states, and are extrapolated from a smearing of 0.1 eV to none. PBEsol, RPBE and optB86b-vdW gave single points on the coarse mesh, with spin only where r²SCAN has moments and with those structures stretched to each one's own lattice, and take r²SCAN's correction for the mesh.", "search": "The potential found 23 forms and tried 99 paths between them. r²SCAN then made 18 relaxations, screened the saddles that could matter by single points, and made 8 climbing-image elastic bands, from bent starts. No saddle's vibrations were calculated. The search allows one vacancy, within 5.2 Å of the guest, and at most one host atom on a wrong site, so it leaves out clusters of vacancies. This is diffusion through the perfect lattice, while in a real film grain boundaries are often much faster.", "definitions": "The migration barrier is the highest saddle of the lowest path found on which the guest can travel without end, over the defect's lowest form. The pair has to travel as a whole, so the vacancy must also get round the guest, or leave it and come back. A binding energy is positive where the two attract. The activation energies are the highest saddle over the lone guest on its site, with and without the cost of making the vacancy, and hold at low temperature while few guests are paired. But where a vacancy costs less than the binding energy, most guests on these sites are paired in equilibrium, so the one with equilibrium vacancies counts from the pair, and equals the migration barrier. Clusters aren't allowed for. A guest that prefers another sort of site has to pay that difference too. A removed host atom goes to a reservoir at either of two limits. Each is where the host meets that pure element (body-centred cubic Nb; face-centred cubic Al) or, if that comes first, where the other element's vacancies cost nothing. Each method has its own limits, which are named as in r²SCAN. These are outer bounds, which ignore antisites, the host's other compounds and any that the guest would form. A relaxation volume is by how much the defect would swell the crystal at a fixed shape (which the bulk modulus also assumes), and directions are on the conventional cell's three axes.", "known_errors": "Against measurements, the main method's activation energies with equilibrium vacancies, taken at a pure element's chemical potential or midway between the two and not at these records' narrower limits, were 51% off on average (2.25 eV, and at worst 101% too high, for Mo in MoSi₂) for 10 cases in TiC, ZrC, NbC, NiAl, MoSi₂, TiSi₂, CoSi₂ and TiN, and 9 were too high. That misses our mark for the values. The other functionals erred alike. The cell's size and the search's limits explain a part. The rest, which wasn't tested, is probably that real samples are off stoichiometry, and diffuse by clusters of defects or along boundaries. So diffusion in a real film may be many decades faster. The barrier wasn't checked apart from the other terms. In tests, a final mesh 1.6 times as dense moved 9 barriers by 0.01 eV on average (0.4% of their size, and 0.03 eV at most), and 21 vacancies' formation energies by 0.03 eV on average (1.4% of their size, and 0.13 eV at most). Cells of twice the size moved 14 barriers by 0.09 eV on average (3.0% of their size, and 0.39 eV at most), and 12 vacancies' formation energies by 0.07 eV on average (2.3% of their size, and 0.29 eV at most). VASP in our DFT code's place moved 7 barriers by 0.01 eV on average (0.3% of their size, and 0.02 eV at most), and 4 vacancies' formation energies by 0.01 eV on average (0.3% of their size, and 0.02 eV at most). The search can miss a lower path or form. Of 53 routes that a test searched again, twice as hard and with other potentials, 4 ended with a saddle or a resting form over 0.1 eV lower, and 2 with one that much higher, by up to 23% of the barrier. Binding energies are less sure in proportion. The denser mesh moved 7 of them by 0.03 eV on average (9% of their size, and 0.06 eV at most), and the larger cells moved 10 by 0.04 eV (10%, and 0.14 eV at most).", "host": {"name": "NbAl₃", "structure": "TiAl₃ type", "space_group": "I4/mmm (139)", "r²SCAN lattice constants, Å": [3.835, 3.835, 8.579], "r²SCAN bulk modulus, GPa": 136, "supercell": "108 sites, at least 11.5 Å from their images", "formation energy, eV per atom": {"r²SCAN": -0.48, "PBEsol": -0.42, "RPBE": -0.42, "optB86b-vdW": -0.42}, "r²SCAN mean Bader charges, e": {"Nb": -0.59, "Al": 0.2}, "r²SCAN chemical potentials, in eV from the pure elements'": {"Nb-rich": {"Nb": 0.0, "Al": -0.64}, "Al-rich": {"Nb": -1.93, "Al": 0.0}}}, "values": {"migration barrier, eV": {"r²SCAN": 1.74, "PBEsol": 1.78, "RPBE": 1.73, "optB86b-vdW": 1.71}, "vacancy's formation energy, eV": {"against pure Al": {"r²SCAN": 2.42, "PBEsol": 2.29, "RPBE": 2.06, "optB86b-vdW": 2.18}, "Nb-rich": {"r²SCAN": 1.78, "PBEsol": 1.73, "RPBE": 1.5, "optB86b-vdW": 1.62}, "Al-rich": {"r²SCAN": 2.42, "PBEsol": 2.29, "RPBE": 2.06, "optB86b-vdW": 2.18}}, "activation energy with equilibrium vacancies, eV": {"Nb-rich": {"r²SCAN": 3.71, "PBEsol": 3.71, "RPBE": 3.44, "optB86b-vdW": 3.53}, "Al-rich": {"r²SCAN": 4.35, "PBEsol": 4.28, "RPBE": 4.0, "optB86b-vdW": 4.09}}, "binding energy of the lowest pair, eV": {"r²SCAN": -0.18, "PBEsol": -0.21, "RPBE": -0.21, "optB86b-vdW": -0.21}, "activation energy at a fixed concentration of vacancies, eV": {"r²SCAN": 1.93, "PBEsol": 1.99, "RPBE": 1.94, "optB86b-vdW": 1.92}, "the path's highest hop that moves the guest": {"in which": "the guest moves 2.81 Å", "its top over the lowest pair, eV": {"r²SCAN": 1.74, "PBEsol": 1.78, "RPBE": 1.73, "optB86b-vdW": 1.71}}, "directions": "That barrier is for travel within the (0 0 1) plane or any equivalent. A vacancy that goes further than 5.2 Å from the guest wasn't tried, and might open more directions at that barrier.", "migration barrier in all three dimensions (an upper bound), eV": {"r²SCAN": 1.9, "PBEsol": 1.95, "RPBE": 1.83, "optB86b-vdW": 1.85}, "agreement": "r²SCAN, PBEsol, RPBE and optB86b-vdW put the migration barrier from 1.71 to 1.78 eV, a spread of 4% of r²SCAN's value."}, "rates": {"about": "Each is log₁₀ of a rate in s⁻¹, as ν exp(−E/kT) with that functional's energy. ν is 1.9 THz, the frequency in a sine-shaped well of the limiting hop's r²SCAN height, length and mass. That leaves out the entropy and the number of equivalent hops, which can add two or more decades, and an error of 0.1 eV is 0.75 decades at 400 °C.", "one pair's passages over the highest saddle": {"100 °C": {"r²SCAN": -11.3, "PBEsol": -11.8, "RPBE": -11.1, "optB86b-vdW": -10.8}, "400 °C": {"r²SCAN": -0.8, "PBEsol": -1.1, "RPBE": -0.7, "optB86b-vdW": -0.5}, "800 °C": {"r²SCAN": 4.1, "PBEsol": 3.9, "RPBE": 4.2, "optB86b-vdW": 4.3}}}, "the lowest form, in r²SCAN": {"form": "The guest is on a site of Al, 0.03 Å from its centre. Empty site: Al (4.8 Å from the guest).", "guest's nearest atoms' distances, Å": {"Al": [2.63, 2.64, 2.64, 2.66, 2.71, 2.73, 2.73, 2.74], "Nb": [2.86, 2.92, 2.94, 2.95]}, "guest's Bader charge, e": -3.61, "guest's Bader volume, Å³": 29.3, "guest's moment, μB": 0.0, "relaxation volume, Å³": -2.0, "atoms around the guest (x y z from it, Å)": "Al 1.86 1.86 -0.02; Al -1.86 1.87 -0.02; Al 1.88 -1.86 -0.03; Al -1.88 -1.88 0.02; Al 0.00 -1.85 -1.99; Al -1.86 -0.01 1.99; Al 1.86 0.02 2.00; Al 0.00 1.86 -2.02; Nb 0.02 -1.92 2.13; Nb -0.01 1.98 2.16; Nb -1.96 0.01 -2.19; Nb 1.96 0.01 -2.21"}, "the highest saddle, in r²SCAN": {"on a hop in which": "the guest moves 2.81 Å", "guest's nearest atoms' distances, Å": {"Al": [2.56, 2.57, 2.85, 2.85, 2.87, 2.87], "Nb": [2.66, 2.67]}, "guest's Bader charge, e": -2.41, "guest's Bader volume, Å³": 29.6, "guest's moment, μB": 0.0, "relaxation volume, Å³": -4.1, "atoms around the guest (x y z from it, Å)": "Al -0.93 0.93 2.20; Al 0.94 -0.94 -2.19; Nb -1.00 1.00 -2.26; Nb 1.01 -1.01 2.26; Al -0.84 2.72 0.00; Al -2.72 0.84 0.00; Al 0.86 -2.74 0.00; Al 2.74 -0.86 0.00"}, "path": {"about": "Energies here are r²SCAN's with the quicker settings, over form A, which is the lowest with the final ones. These hops can be repeated without end, and each round advances the guest by 1.92 Å along [1 0 0] on average.", "forms": {"A": {"energy, eV": 0.0, "form": "The guest is on a site of Al, 0.03 Å from its centre. Empty site: Al (4.8 Å from the guest)."}, "B": {"energy, eV": 0.22, "form": "The guest is on a site of Al, 0.17 Å from its centre. Empty site: Al (3.7 Å from the guest)."}, "C": {"energy, eV": 0.63, "form": "The guest is on a site of Al, 0.05 Å from its centre. Empty site: Al (2.8 Å from the guest)."}}, "hops": [{"from": "A", "to": "B", "in which": "an atom of Al moves 2.74 Å", "top, eV": 1.23}, {"from": "B", "to": "C", "in which": "an atom of Al moves 2.65 Å", "top, eV": 1.23}, {"from": "C", "to": "C", "in which": "the guest moves 2.81 Å", "top, eV": 1.75}, {"from": "C", "to": "B", "in which": "an atom of Al moves 2.65 Å", "top, eV": 1.23}, {"from": "B", "to": "A", "in which": "an atom of Al moves 2.74 Å", "top, eV": 1.23}]}, "run_times": ["r²SCAN relaxation of the perfect supercell, in our DFT code (108 atoms): 38 s on 16 vCPUs (AMD EPYC).", "r²SCAN single points at the full cutoff, on the fine mesh with a search for lower electronic states, and on the coarse mesh, in our DFT code, 8 runs (107 to 108 atoms): 28 to 53 s each on one H100.", "single points in PBEsol, RPBE, optB86b-vdW, in our DFT code, 4 runs (107 to 108 atoms): 9 to 25 s each on one H100.", "relaxations of a reference crystal or molecule in each functional, in our DFT code, 8 runs (1 to 4 atoms): 6 to 172 s each on 8 vCPUs (AMD EPYC, Intel Xeon 6975P-C, Intel Xeon Platinum 8259CL).", "a search for forms and paths with the learned potential PET-OMat-S 1.0, which only proposes structures (107 atoms): 626 s on 8 vCPUs (AMD EPYC).", "a stretch of the search for the lowest path, which is many r²SCAN relaxations and elastic bands, in our DFT code (107 atoms): 153 s on one H100.", "a search for single sites' forms with the learned potential PET-OMat-S 1.0, which only proposes structures, 2 runs (107 to 108 atoms): 76 to 276 s each on 4 vCPUs (AMD EPYC, Intel Xeon).", "r²SCAN relaxations of one site, in our DFT code, 2 runs (107 to 108 atoms): 128 to 233 s each on 8 vCPUs (AMD EPYC, AMD EPYC 9755)."]}